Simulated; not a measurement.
{"formula": "Mn5Te8", "space_group": "C2/m", "property": "band gap", "method": {"name": "HSE06, without phonons or spin–orbit coupling", "program": "dft", "known_error": "In our tests HSE06 left no gap in two magnets that are measured to have one of about 1 eV or more."}, "notes": ["The calculation keeps the crystal's symmetry, so it could miss a gap that needs orbitals or charges to order, or atoms to pair.", "The remaining notes are on the crystal's structure and ground state.", "r²SCAN+rVV10 can give a metal moments that are too large, or that the real one lacks, and can choose the wrong order.", "r²SCAN's large moments on Mn made several metals' volumes over 5% too large in our tests."], "structure": {"cell": {"a": 12.175, "b": 8.019, "c": 9.164, "beta": 131.03}, "sites": [["Mn", "2a", 0, 0, 0], ["Mn", "4h", 0, 0.266, 0.5], ["Mn", "4i", 0.2653, 0, 0.0113], ["Te", "4i", 0.0294, 0, 0.3312], ["Te", "4i", 0.4488, 0, 0.6659], ["Te", "8j", 0.2071, 0.2495, 0.1711]], "relaxed_in": "r²SCAN+rVV10", "starting_structure": "a guess, made by putting other elements into another crystal's structure, and relaxing or resizing it with learned potentials"}, "values": {"band_gap_eV": 0.0}, "ground_state": {"method": "r²SCAN+rVV10", "program": "dft", "energy_above_hull_meV_per_atom": 10, "band_gap_eV": 0.0, "band_gap_with_spin_orbit_eV": 0.0, "magnetic_order": "ferromagnetic"}, "notes_on_the_results": {"notes": ["Neither spin has a gap at the Fermi level in HSE06."]}, "run_times": {"this_property": ["HSE06 single point with band energies (13 atoms, 45 k-points, bands at 13 k-points, spin-polarised): 92 s on 16 vCPUs (AMD EPYC).", "HSE06 single point with band energies (13 atoms, 45 k-points, bands at 13 k-points, spin-polarised): 80 s on 32 vCPUs (AMD EPYC).", "PBEsol+U single point, 2 runs (13 atoms, 2×2×2 k-mesh, spin-polarised): 8 to 10 s each on 4 vCPUs (AMD EPYC).", "PBEsol+U search for the lowest filling of the orbitals (13 atoms, 2×2×2 k-mesh, spin-polarised, light settings): 18 s on 4 vCPUs (AMD EPYC).", "Together these used 70 vCPU-minutes."]}}